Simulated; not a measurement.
{"formula": "LiAgF4", "space_group": "C2/c", "property": "Bader charges", "method": {"name": "r²SCAN, with Bader's analysis of the density", "program": "our DFT code", "known_error": "In our tests on over 100 crystals, our DFT code's and VASP's mean charges of an element differed by 0.01 e in the median, and by about 0.3 e at most, in perchlorates, where our DFT code's match a calculation with all the electrons."}, "notes": ["A Bader charge is not an oxidation state: in a salt it's usually smaller, and in an alloy it also counts how the atoms share the space.", "Our own script averages the atoms' charges, and gives any maximum of the density on a bond between two like atoms of a non-metal or metalloid to those atoms.", "The remaining notes are on the crystal's structure and ground state.", "In our tests on oxides and fluorides of Cu or Ag that is beyond divalent, the gap in r²SCAN was typically 45 to 65% narrower than HSE06's, which may itself be too wide."], "values": {"mean_charges_e": {"Li": 0.92, "Ag": 1.55, "F": -0.62}, "mean_basin_volumes_Å3": {"Li": 3.0, "Ag": 13.7, "F": 13.8}}, "structure": {"cell": {"a": 10.861, "b": 5.887, "c": 4.871, "beta": 112.76}, "sites": [["Li", "4e", 0, 0.1692, 0.25], ["Ag", "4c", 0.25, 0.25, 0], ["F", "8f", 0.1087, 0.1034, 0.6751], ["F", "8f", 0.1304, 0.3655, 0.1731]], "relaxed_in": "r²SCAN", "starting_structure": "a calculated one from the Materials Project"}, "ground_state": {"method": "r²SCAN", "program": "our DFT code", "energy_above_hull_meV_per_atom": 0, "magnetic_order": "none"}, "run_times": {"this_property": ["Our DFT code, r²SCAN single point with Bader charges (12 atoms, 300 k-points): 26 s on 4 vCPUs (Intel Xeon)."]}}